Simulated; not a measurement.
{"formula": "La6CoIn2", "space_group": "C2/m", "property": "electric field gradients and quadrupole couplings", "method": {"name": "r²SCAN", "program": "dft", "known_error": "In our tests on 74 crystals, 83 quadrupole couplings of various elements lay typically 10% from the measured ones, and within 25% four times in five, though small ones can be far off."}, "notes": ["The gradients are for atoms at rest. Vzz is the tensor's principal value of largest size. A coupling is the size of eQVzz/h, for the isotope's tabulated quadrupole moment Q (Stone, IAEA, INDC(NDS)-0833, 2021). A site's number counts its element's sites in the structure's order.", "Spin–orbit coupling is left out, which can move the gradients at and beside In. In our tests it moved some heavy elements' by next to nothing, and Bi's in Bi₂Se₃ by over half.", "The remaining notes are on the crystal's structure and ground state.", "r²SCAN puts the magnetic metals Cr, Fe and Co too low in energy beside many of their compounds, so one that has been made can seem unstable, most of all where that element is among its competing phases."], "caution": "Some of these results are doubtful; see the notes after them.", "values": {"sites": {"La1": {"Vzz_1e21_V_per_m2": 21.8, "asymmetry": 0.01, "isotope": "139La", "quadrupole_coupling_size_MHz": 109, "highest_NQR_line_MHz": 23.3}, "La2": {"Vzz_1e21_V_per_m2": 12.6, "asymmetry": 0.01, "isotope": "139La", "quadrupole_coupling_size_MHz": 62.7, "highest_NQR_line_MHz": 13.4}, "Co": {"Vzz_1e21_V_per_m2": 9.3, "asymmetry": 0.0, "isotope": "59Co", "quadrupole_coupling_size_MHz": 94.5, "highest_NQR_line_MHz": 20.2}, "In": {"Vzz_1e21_V_per_m2": 0.38, "asymmetry": 0.08, "Vzz_axis": "at 49° to its shortest bond (to La)", "isotope": "115In", "quadrupole_coupling_size_MHz": 7.15, "highest_NQR_line_MHz": 1.19}}}, "structure": {"cell": {"a": 12.743, "b": 7.432, "c": 7.43, "beta": 125.54}, "sites": [["La", "4i", 0.24, 0, 0.2296], ["La", "8j", 0.0056, 0.2574, 0.2628], ["Co", "2a", 0, 0, 0], ["In", "4i", 0.2499, 0, 0.7489]], "relaxed_in": "r²SCAN", "starting_structure": "a calculated one from the Alexandria database"}, "ground_state": {"method": "r²SCAN", "program": "dft", "energy_above_hull_meV_per_atom": 15, "magnetic_order": "none"}, "notes_on_the_results": {"notes": ["By Löwdin's projections, In's p orbital along the axis of Vzz holds 0.83 electrons, and the two across it 0.84 each on average. These counts move charge from anions to cations, so they compare only between sites with like neighbours, and to about 0.03 electron. In our tests an imbalance of under 0.2 electron followed the gradient poorly.", "At La1, La2 and Co, a coarser mesh of k-points may change the gradient by up to a quarter, or by 0.04 × 10²¹ V/m² where it is small."]}, "run_times": {"this_property": ["r²SCAN single point with electric field gradients, 2 runs (9 atoms): 27 s (9×9×9 k-mesh) and 48 s (11×11×11 k-mesh) on 16 vCPUs (AMD EPYC).", "r²SCAN single point (9 atoms, 300 k-points): 23 s on 16 vCPUs (AMD EPYC).", "Together these used 26 vCPU-minutes."]}}